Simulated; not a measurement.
{"formula": "Na6BaI8", "space_group": "Fm-3m", "property": "band gap", "method": {"name": "HSE06, without phonons or spin–orbit coupling, but for the values that name the coupling", "program": "dft", "known_error": "In our tests on ten ionic halides to which it gave 4 to 6 eV, HSE06 was 1.1 to 2.6 eV narrower than the measured band gap."}, "notes": ["The change that spin–orbit coupling makes to the gap is from HSE06 made self-consistent with it."], "values": {"band_gap_eV": 4.64, "gap_type": "direct", "valence_top_at": "Γ", "conduction_bottom_at": "Γ", "least_direct_gap_eV": 4.64, "band_gap_with_spin_orbit_eV": 4.28, "least_direct_gap_with_spin_orbit_eV": 4.28}, "structure": {"cell": {"a": 12.936}, "sites": [["Na", "24d", 0, 0.25, 0.25], ["Ba", "4a", 0, 0, 0], ["I", "8c", 0.25, 0.25, 0.25], ["I", "24e", 0.2614, 0, 0]], "relaxed_in": "r²SCAN+rVV10", "starting_structure": "a calculated one from the Alexandria database"}, "ground_state": {"method": "r²SCAN+rVV10", "program": "dft", "energy_above_hull_meV_per_atom": 37, "band_gap_eV": 4.31, "band_gap_with_spin_orbit_eV": 3.98, "magnetic_order": "none"}, "run_times": {"this_property": ["HSE06 single point with band energies (15 atoms, 2×2×2 k-mesh, bands at 1 k-point): 19 s on 16 vCPUs (AMD EPYC).", "HSE06 single point (15 atoms, 2×2×2 k-mesh): 13 s on 16 vCPUs (AMD EPYC).", "HSE06+SOC single point (15 atoms, 2×2×2 k-mesh): 50 s on 16 vCPUs (AMD EPYC).", "Together these used 22 vCPU-minutes."]}}